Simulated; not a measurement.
{"title": "Dissociative adsorption, on bare TiN(100): Ta(NtBu)(NEt₂)₃ dissociates at its bond to NEt₂", "sort": "dissociative adsorption", "process": "Steps of this sort occur in chemical vapour and atomic layer deposition. These molecules and this surface are one of many combinations that were calculated for comparison, and need not be a working process.", "equation": "Ta(NtBu)(NEt₂)₃ → Ta(NtBu)(NEt₂)₂* + NEt₂*", "notation": "A star marks what is bound to the surface. NtBu is tert-butylimido and NEt₂ is diethylamido.", "surface": "bare TiN(100)", "molecules": ["Ta(NtBu)(NEt₂)₃, (tert-butylimido)tris(diethylamido)tantalum (TBTDET)"], "series": [{"series": "on several surfaces: Ta(NtBu)(NEt₂)₃ dissociates at its bond to NEt₂", "what_changes": "the surface", "here": "bare TiN(100)"}], "method": {"slab": "The slab was cut from the bulk crystal, with 4 atomic layers. The lowest 2 are held at the bulk's places. The cell has r²SCAN+rVV10's own lattice constants. For this record DFT relaxed all but the 52 held atoms of the slab's 104 (Ti₅₂N₅₂), in a periodic cell of 10.77 by 10.77 Å at 90° (1.16 nm²) that is 27.5 Å high.", "dft": "Plane-wave PAW DFT in our DFT code, with a cutoff of 510 eV (around which the plane waves fade out), a 3×3 mesh of k-points centred on Γ, Gaussian smearing of 0.2 eV and a dipole correction. Each gas is one molecule in a box, at the same cutoff. Structures were converged on r²SCAN+rVV10's own forces, to 0.03 eV/Å unless a doubt says otherwise, by our optimiser, in which a learned potential only chooses the next point. Each energy is then a single point with a search for lower electronic states, magnetic ones included. The values in rev-vdW-DF2 and RPBE are such single points on r²SCAN+rVV10's structures, and not those methods' own minima or saddles. RPBE has no dispersion term, so can put a state that dispersion binds, as it does a large adsorbed molecule, far too high.", "search": "Paths were searched with the potential PET-MAD (PET-MAD-S 1.6, learned from r²SCAN without spin), with D3(BJ) added. From 8 choices of reacting atoms it relaxed 352 poses with the bonds half made, tried to climb from 60 of them to saddles, and drove the bonds from 20 other starts, and found 21 paths, repeats included. The choices were of these sorts: with the molecule's Ta brought to an N atom bonded to five Ti, and its N to a Ti atom bonded to five N; over one Ti atom; with the molecule's Ta brought to a Ti atom bonded to five N, and its N to a Ti atom bonded to five N; with only the ligand brought to a Ti atom bonded to five N. A second learned potential made 191 further searches for saddles and relaxed 200 poses of the adsorbed gas. 7 of the lowest paths were then tried in DFT. The record gives one that runs downhill from the gas if there is one, and otherwise the lowest, preferring those without side reactions. Each saddle has a negative curvature in DFT, and was followed down on both sides. A lower path, or another reaction altogether, may exist. Any barrier between the gas and the path's start wasn't searched for in DFT.", "zero_point_terms": "They are harmonic, from the vibrations of 17 atoms at and around the reacting bonds, with all the others held. Each is for r²SCAN+rVV10's own states, and needn't suit a method whose value is between others. None is given for a value whose free molecule isn't wholly among those atoms.", "warnings": "The optimiser's points go through the program's interface for dynamics, which can warn of a trajectory's energy whenever the search jumps to an unrelated structure. A real change of electronic state at a given structure shows against its single point, and is then listed as a doubt."}, "known_errors": ["This sort of step missed our check against measurements. Against 10 barriers from the gas to the dissociation of H₂, CH₄ and NH₃ on elemental metals, derived from experiments, r²SCAN+rVV10 was off by 0.34 eV on average (55% of their mean size), and too low in 9. Of 24 differences over 0.3 eV between those cases, r²SCAN+rVV10 had the right sign in 24, and was off by 0.26 eV (35%) on average. Most of the references are for a rigid face, where ours relaxes. That of H₂ on Ru is on the way in from the gas, where ours is a later saddle. No precursor was checked.", "In 97 random steps of this kind, searched with one potential, a second search with twice the tries found a path more than 0.1 eV lower, or one with no barrier, in 16, where barriers averaged 0.9 eV. Three slower ones hadn't ended, and neither search can find a mechanism that wasn't among its routes.", "On our structures, mostly of non-metals, VASP's single points repeated 133 of r²SCAN+rVV10's barriers to 0.008 eV on average (1% of their mean size), and 159 reaction energies to 0.012 eV (1%). A finer k-mesh moved such values by under 0.01 eV on average (under 1%), and by 0.17 eV at most.", "Reactions weren't tested so.", "Energies are electronic ones, extrapolated to no smearing, with no zero-point, thermal or entropy terms and no spin–orbit coupling. They hold for this slab and coverage, and the slab's size wasn't varied for this case."], "doubts": ["Some of these results are doubtful; see the notes after them."], "reacting_bonds": {"site_and_mechanism": "over one Ti atom (as the search began, since a pair that it drew together doesn't meet on the path)", "bonds_to_break": ["Ta105–N122"], "pairs_that_the_search_drew_together": ["Ta105–Ti82", "N122–Ti82"]}, "outcome": "One saddle was found on the path.", "values": [{"quantity": "barrier", "definition": "The energy of the saddle less that of the adsorbed complex. The path itself starts 0.16 eV above the latter, and no barrier between those two was calculated.", "eV": {"r²SCAN+rVV10": 1.08, "rev-vdW-DF2": 1.02, "RPBE": 0.92}, "agreement": "The slab's 2 methods with dispersion span 0.06 eV, or 6% of r²SCAN+rVV10's value.", "zero_point_term_to_add_eV": {"r²SCAN+rVV10": -0.05}}, {"quantity": "saddle's energy from the gas", "definition": "The energy of the saddle less that of the reactants apart. It's negative where the saddle lies below the gas's level.", "eV": {"r²SCAN+rVV10": -1.84, "rev-vdW-DF2": -1.27, "RPBE": 3.37}, "agreement": "The slab's 2 methods with dispersion agree on the sign, and span 0.57 eV, or 31% of r²SCAN+rVV10's value. RPBE, without dispersion, has the opposite sign to r²SCAN+rVV10."}, {"quantity": "reverse barrier", "definition": "The energy of the saddle less that of the path's end.", "eV": {"r²SCAN+rVV10": 1.23, "rev-vdW-DF2": 1.21, "RPBE": 1.5}, "agreement": "The slab's 2 methods with dispersion span 0.02 eV, or 2% of r²SCAN+rVV10's value.", "zero_point_term_to_add_eV": {"r²SCAN+rVV10": -0.03}}, {"quantity": "largest rise", "definition": "Each method's own largest rise from one state to a later one, between the reactants and the products, among the states that it calculated. In r²SCAN+rVV10 it's from the adsorbed complex to the saddle.", "eV": {"r²SCAN+rVV10": 1.08, "rev-vdW-DF2": 1.02, "RPBE": 3.37}, "agreement": "The slab's 2 methods with dispersion span 0.06 eV, or 6% of r²SCAN+rVV10's value.", "zero_point_term_to_add_eV": {"r²SCAN+rVV10": -0.05}}, {"quantity": "adsorption energy", "definition": "The energy of the adsorbed complex less that of the reactants apart. It's negative where the gas binds, before it reacts. Only places near the reacting sites were searched.", "eV": {"r²SCAN+rVV10": -2.93, "rev-vdW-DF2": -2.3, "RPBE": 2.45}, "agreement": "The slab's 2 methods with dispersion agree on the sign, and span 0.63 eV, or 22% of r²SCAN+rVV10's value. RPBE, without dispersion, has the opposite sign to r²SCAN+rVV10."}, {"quantity": "reaction energy", "definition": "The energy of the path's end less that of the reactants apart. It's negative where the step releases energy. The product is the minimum in which this path ends, and may not be the lowest.", "eV": {"r²SCAN+rVV10": -3.08, "rev-vdW-DF2": -2.48, "RPBE": 1.88}, "agreement": "The slab's 2 methods with dispersion agree on the sign, and span 0.60 eV, or 19% of r²SCAN+rVV10's value. RPBE, without dispersion, has the opposite sign to r²SCAN+rVV10."}], "notes": ["A separate search over sites and conformers found no product of this equation alone that lies more than 0.05 eV below this path's.", "The first path began above the adsorbed complex, and had its top at -1.33 eV from the reactants apart in r²SCAN+rVV10. So the potential also drove the step's bonds from that complex, and DFT tried the lowest of those paths. This record gives the second path. The first's last energy is -2.27 eV.", "No rate is given, since the barrier or the vibrations that were calculated don't support one."], "states": {"about": "All of these are r²SCAN+rVV10's, unless a key names another method. An atom's number is its place in the cell, and a bonded neighbour is any atom within about 1.3 times the sum of the covalent radii, which at a saddle can be a mere contact. Energies count from the surface before the step, with any arriving gas far away. An imaginary wavenumber is from DFT's curvature along a direction that the optimiser's model gave, so its size is a lower limit. Stiff vibrations are the harmonic ones above 1300 cm⁻¹, of the atoms around the reacting bonds alone. Where a molecule has no bound empty level, its LUMO is a state of its box. A d band's centre is taken from 10 eV below the Fermi level to 5 eV above. The dipole is the whole cell's, and is positive where its positive end is on top.", "in_order": [{"state": "the surface before the step", "is": "a minimum", "bonded_neighbours_Å": {"Ti82": "N69 2.00, N104 2.12, N95 2.12, N103 2.12, N94 2.12"}, "bader_charges_e": {"Ti82": 1.84}, "work_function_eV": 2.79, "d_band_centres_from_the_fermi_level_eV": {"Ti82": 0.6}, "dipole_e_Å": -0.14}, {"state": "the arriving gas", "is": "a molecule of TaC₁₆H₃₉N₄", "lengths_Å": {"Ta105–N122": 1.98}, "bonded_neighbours_Å": {"Ta105": "N110 1.78, N122 1.98, N137 2.00, N152 2.02", "N122": "C121 1.46, C123 1.46, Ta105 1.98"}, "bader_charges_e": {"Ta105": 2.5, "N122": -1.24}, "homo_lumo_gap_eV": {"r²SCAN+rVV10": 4.31}}, {"state": "the adsorbed complex", "is": "a minimum off the path, the lowest that was found with the gas whole, which may lie at another site", "energy_eV": -2.93, "lengths_Å": {"Ta105–N122": 2.25, "Ta105–N94": 2.03, "N110–Ti82": 2.2}, "bonded_neighbours_Å": {"Ti82": "N104 2.08, N103 2.13, N95 2.15, N69 2.19, N94 2.19, N110 2.20", "N94": "Ta105 2.03, Ti60 2.13, Ti81 2.19, Ti86 2.19, Ti82 2.19, Ti80 2.21", "Ta105": "N110 1.92, N94 2.03, N152 2.05, N122 2.25, N137 2.29, C151 2.77", "N110": "C107 1.48, Ta105 1.92, Ti82 2.20", "N122": "C121 1.47, C123 1.48, Ta105 2.25, Ti81 2.27"}, "bader_charges_e": {"Ti82": 1.87, "N94": -1.91, "Ta105": 2.36, "N110": -1.33, "N122": -1.23, "sum over the atoms from the gas": -0.55}, "work_function_eV": 2.3, "dipole_e_Å": 0.14, "other_bonds_since_the_reactants": "Ti81–N122, Ti82–N110, Ti86–N137 and N94–Ta105 formed"}, {"state": "the path's start", "is": "a minimum", "energy_eV": -2.77, "lengths_Å": {"Ta105–N122": 2.3, "Ta105–Ti82": 2.96, "N122–Ti82": 3.73}, "other_bonds_since_the_reactants": "Ti81–N137, Ti82–N110, Ti86–N122 and N94–Ta105 formed"}, {"state": "the saddle", "is": "a saddle", "energy_eV": -1.84, "lengths_Å": {"Ta105–N122": 3.35, "Ta105–Ti82": 2.9, "N122–Ti82": 3.97}, "imaginary_wavenumber_per_cm": 128, "stiff_vibrations_per_cm": [1327, 1353, 1453, 1473, 2862, 2878, 2946, 3114], "bonded_neighbours_Å": {"Ti82": "N104 2.06, N95 2.12, N103 2.13, N69 2.17, N94 2.20, N110 2.21", "Ta105": "N110 1.90, N94 2.02, N152 2.02, N137 2.11", "N122": "C123 1.45, C121 1.46, Ti86 2.24"}, "bader_charges_e": {"Ti82": 1.86, "Ta105": 2.25, "N122": -1.19, "sum over the atoms from the gas": -0.62}, "work_function_eV": 2.24, "dipole_e_Å": 0.19, "other_bonds_since_the_reactants": "Ti81–N137, Ti82–N110, Ti86–N122 and N94–Ta105 formed"}, {"state": "the path's end", "is": "a minimum", "energy_eV": -3.08, "lengths_Å": {"Ta105–N122": 4.98, "Ta105–Ti82": 2.89, "N122–Ti82": 4.98}, "bonded_neighbours_Å": {"Ti82": "N104 2.07, N103 2.13, N95 2.15, N69 2.17, N110 2.17, N94 2.18", "Ta105": "N110 1.89, N152 2.01, N94 2.02, N137 2.11", "N122": "C121 1.45, C123 1.46, Ti87 1.99"}, "bader_charges_e": {"Ti82": 1.88, "Ta105": 2.16, "N122": -1.17, "sum over the atoms from the gas": -0.64}, "work_function_eV": 2.26, "dipole_e_Å": 0.17, "other_bonds_since_the_reactants": "Ti81–N137, Ti82–N110, Ti87–N122 and N94–Ta105 formed"}]}, "structures": {"about": "Positions in Å of the reacting groups and the atoms that hold them, with the vacuum along +z. The slab is periodic in its plane, so two bonded atoms may be printed a cell apart. The minima and saddles are r²SCAN+rVV10's.", "the path's start": "N69 9.94 4.13 10.28; Ti81 8.24 1.61 12.42; Ti82 9.90 4.20 12.46; Ti86 12.49 2.55 12.43; Ti87 14.11 5.00 12.23; N94 10.37 2.06 12.58; N95 12.02 4.59 12.34; N103 7.84 3.73 12.34; N104 9.52 6.24 12.36; Ta105 10.33 2.22 14.61; C106 10.33 6.20 15.74; C107 9.33 5.05 15.59; C108 9.18 4.44 16.99; C109 8.00 5.73 15.18; N110 9.79 4.04 14.63; H111 11.25 5.90 16.23; H112 10.56 6.65 14.76; H113 9.86 6.98 16.35; H114 8.95 5.21 17.73; H115 8.38 3.71 17.02; H116 10.11 3.95 17.28; H117 7.56 6.24 16.04; H118 8.20 6.51 14.43; H119 7.25 5.03 14.79; C120 13.82 1.92 16.69; C121 13.66 1.91 15.17; N122 12.57 2.75 14.64; C123 12.72 4.10 15.21; C124 14.11 4.75 15.14; H125 14.28 2.83 17.06; H126 12.86 1.81 17.17; H127 14.46 1.08 17.00; H128 14.61 2.25 14.73; H129 13.52 0.89 14.82; H130 12.41 4.09 16.27; H131 12.03 4.74 14.69; H132 14.76 4.50 15.98; H133 14.02 5.83 15.11; H134 14.69 4.41 14.27; C135 6.71 -0.60 14.95; C136 8.04 0.11 15.23; N137 8.19 1.48 14.71; C138 7.08 2.32 15.19; C139 6.58 2.10 16.62; H140 6.85 -1.51 14.34; H141 6.24 -0.98 15.87; H142 5.97 0.05 14.48; H143 8.84 -0.49 14.81; H144 8.18 0.12 16.31; H145 6.19 2.18 14.54; H146 7.39 3.35 15.06; H147 5.90 2.91 16.88; H148 6.02 1.17 16.72; H149 7.38 2.08 17.36; C150 11.02 -1.59 16.28; C151 11.62 -0.22 16.00; N152 10.72 0.91 16.16; C153 10.08 0.98 17.46; C154 10.97 1.32 18.65; H155 10.15 -1.78 15.65; H156 10.72 -1.72 17.32; H157 11.76 -2.35 16.05; H158 12.52 -0.13 16.62; H159 11.97 -0.23 14.96; H160 9.29 1.74 17.40; H161 9.57 0.04 17.69; H162 11.80 0.61 18.76; H163 11.40 2.32 18.57; H164 10.38 1.29 19.57", "the saddle": "N69 9.94 4.14 10.28; Ti81 8.22 1.61 12.39; Ti82 9.91 4.24 12.45; Ti86 12.54 2.60 12.48; Ti87 14.09 4.94 12.30; N94 10.36 2.09 12.59; N95 11.98 4.60 12.29; N103 7.84 3.73 12.34; N104 9.52 6.26 12.35; Ta105 10.17 2.30 14.59; C106 10.21 6.43 15.64; C107 9.29 5.20 15.57; C108 9.18 4.66 17.00; C109 7.90 5.75 15.15; N110 9.75 4.15 14.65; H111 11.13 6.22 16.18; H112 10.45 6.80 14.64; H113 9.69 7.23 16.16; H114 8.92 5.45 17.70; H115 8.42 3.88 17.06; H116 10.15 4.24 17.30; H117 7.41 6.24 15.99; H118 8.02 6.52 14.38; H119 7.23 4.97 14.78; C120 14.20 2.56 16.54; C121 14.38 2.80 15.05; N122 13.29 3.52 14.39; C123 12.85 4.63 15.20; C124 13.93 5.66 15.56; H125 14.43 3.43 17.15; H126 13.17 2.28 16.73; H127 14.84 1.74 16.88; H128 15.35 3.33 14.89; H129 14.51 1.82 14.57; H130 12.38 4.30 16.14; H131 12.06 5.13 14.64; H132 14.75 5.23 16.14; H133 13.49 6.47 16.16; H134 14.36 6.12 14.66; C135 6.93 -0.73 15.03; C136 8.24 0.04 15.25; N137 8.25 1.43 14.74; C138 7.11 2.18 15.31; C139 6.83 1.99 16.80; H140 7.11 -1.70 14.56; H141 6.39 -0.92 15.96; H142 6.23 -0.15 14.41; H143 9.05 -0.49 14.76; H144 8.47 0.04 16.32; H145 6.20 1.89 14.76; H146 7.28 3.23 15.08; H147 6.15 2.77 17.13; H148 6.37 1.03 17.01; H149 7.73 2.06 17.41; C150 11.63 -1.26 15.86; C151 12.15 0.17 15.89; N152 11.11 1.19 16.00; C153 10.51 1.28 17.33; C154 11.39 1.85 18.44; H155 11.02 -1.45 14.97; H156 11.03 -1.50 16.74; H157 12.47 -1.97 15.82; H158 12.86 0.26 16.73; H159 12.72 0.36 14.98; H160 9.62 1.91 17.25; H161 10.15 0.29 17.64; H162 12.28 1.25 18.61; H163 11.70 2.87 18.22; H164 10.81 1.87 19.37", "the path's end": "N69 9.95 4.14 10.27; Ti81 8.21 1.61 12.37; Ti82 9.92 4.21 12.44; Ti86 12.51 2.51 12.28; Ti87 14.11 5.02 12.60; N94 10.35 2.08 12.50; N95 12.04 4.57 12.33; N103 7.85 3.74 12.36; N104 9.51 6.24 12.35; Ta105 10.28 2.24 14.51; C106 11.07 6.27 15.14; C107 10.06 5.20 15.57; C108 10.52 4.69 16.94; C109 8.67 5.83 15.71; N110 10.01 4.10 14.61; H111 11.99 5.78 14.79; H112 10.64 6.91 14.36; H113 11.33 6.93 15.97; H114 10.52 5.49 17.68; H115 9.87 3.89 17.31; H116 11.54 4.29 16.86; H117 8.70 6.67 16.41; H118 8.33 6.21 14.75; H119 7.94 5.10 16.08; C120 14.47 3.76 16.66; C121 15.03 4.11 15.28; N122 14.31 5.16 14.58; C123 14.33 6.41 15.32; C124 15.72 7.00 15.57; H125 14.56 4.59 17.37; H126 13.41 3.51 16.57; H127 14.99 2.90 17.08; H128 16.10 4.36 15.38; H129 14.98 3.20 14.67; H130 13.84 6.30 16.29; H131 13.74 7.14 14.77; H132 16.33 6.37 16.22; H133 15.64 7.99 16.03; H134 16.30 7.12 14.64; C135 6.94 -0.59 15.17; C136 8.28 0.13 15.29; N137 8.31 1.49 14.71; C138 7.25 2.34 15.29; C139 7.24 2.46 16.81; H140 7.07 -1.66 15.02; H141 6.32 -0.46 16.06; H142 6.34 -0.17 14.36; H143 9.05 -0.46 14.77; H144 8.56 0.16 16.35; H145 6.27 1.95 14.96; H146 7.35 3.33 14.84; H147 6.48 3.18 17.11; H148 7.02 1.51 17.30; H149 8.20 2.83 17.18; C150 12.85 -0.81 15.62; C151 12.86 0.71 15.62; N152 11.54 1.32 15.78; C153 10.95 1.09 17.11; C154 11.78 1.55 18.30; H155 12.13 -1.20 14.89; H156 12.60 -1.24 16.59; H157 13.85 -1.18 15.35; H158 13.54 1.07 16.40; H159 13.26 1.06 14.67; H160 9.98 1.62 17.14; H161 10.71 0.03 17.23; H162 12.70 0.96 18.40; H163 12.06 2.60 18.21; H164 11.21 1.42 19.22"}, "notes_on_the_results": {"doubts": ["In the saddle the molecule comes within 2.2 Å of its periodic image, so the values are those of a crowded layer.", "At the saddle none of the step's own bonds is clearly forming or breaking: each is either well beyond a bond's length or little changed by the unstable mode, in which N122 moves most. So it's either a very loose saddle or that of another motion on the way, such as a group's turning. Values that rest on it are this path's, and a better path may lie lower."]}, "run_times": ["search for the step's paths with the learned potential PET-MAD and D3(BJ) (164 atoms): 11,723 s on 16 vCPUs (Intel Xeon).", "first guesses at the step's saddles with the learned potential PET-MAD and D3(BJ) (164 atoms): 900 s on 16 vCPUs (Intel Xeon).", "searches for saddles and their ends with a learned potential, and not DFT, 3 runs (164 atoms): 48 to 513 s each on one shared H100.", "turning groups about their bonds, with no energies: 4 s on 4 vCPUs (AMD EPYC).", "relaxations with a learned potential, and not DFT, 2 runs (164 atoms): 63 to 117 s each on one shared H100.", "checks of the proposed structures with the learned potential PET-MAD and D3(BJ), 2 runs (164 atoms): 35 to 526 s each on 8 vCPUs (AMD EPYC).", "r²SCAN+rVV10 relaxation in our DFT code, with the learned potential PET-MAD choosing the steps, 9 runs (104 to 164 atoms): 175 to 1,846 s each on 16 vCPUs (AMD EPYC, Intel Xeon).", "r²SCAN+rVV10 single point in our DFT code, with a search for lower electronic states, 15 runs (104 to 164 atoms): 782 to 2,763 s each on 16 vCPUs (AMD EPYC, AMD EPYC 9755, Intel Xeon, Intel Xeon 6975P-C).", "r²SCAN+rVV10 relaxation of a molecule in our DFT code, with the learned potential PET-MAD choosing the steps (60 atoms): 490 s on 16 vCPUs (AMD EPYC).", "r²SCAN+rVV10 single point of a molecule in our DFT code, with a search for lower electronic states (60 atoms): 112 s on 16 vCPUs (AMD EPYC).", "r²SCAN+rVV10 search for saddles and their ends in our DFT code, with the learned potential PET-MAD choosing the steps, 2 runs (164 atoms): 4,834 to 8,422 s each on 16 vCPUs (AMD EPYC, AMD EPYC 9755).", "search for the lowest product with the learned potential PET-MAD and D3(BJ) (164 atoms): 765 s on 16 vCPUs (Intel Xeon).", "rev-vdW-DF2 single point in our DFT code, with a search for lower electronic states, 2 runs (104 to 164 atoms): 595 s each on 16 vCPUs (AMD EPYC).", "RPBE single point in our DFT code, with a search for lower electronic states, 2 runs (104 to 164 atoms): 486 to 560 s each on 16 vCPUs (AMD EPYC).", "rev-vdW-DF2 single point of a molecule in our DFT code, with a search for lower electronic states (60 atoms): 48 s on 16 vCPUs (AMD EPYC).", "RPBE single point of a molecule in our DFT code, with a search for lower electronic states (60 atoms): 24 s on 16 vCPUs (AMD EPYC).", "rev-vdW-DF2 single points on 3 structures in our DFT code, with a search for lower electronic states, 2 runs (164 atoms): 1,791 to 3,025 s each on 16 vCPUs (AMD EPYC, AMD EPYC 9755).", "RPBE single points on 3 structures in our DFT code, with a search for lower electronic states, 2 runs (164 atoms): 1,925 to 4,551 s each on 16 vCPUs (Intel Xeon, Intel Xeon 6975P-C).", "r²SCAN+rVV10 force constants by finite differences in our DFT code, 7 runs (60 to 164 atoms): 863 to 13,148 s each on 16 vCPUs (AMD EPYC, AMD EPYC 9755, Intel Xeon).", "search for paths from the adsorbed complex with the learned potential PET-MAD and D3(BJ) (164 atoms): 5,796 s on 8 vCPUs (AMD EPYC 9755).", "r²SCAN+rVV10 search for a saddle in our DFT code, with the learned potential PET-MAD choosing the steps (164 atoms): 1,657 s on 16 vCPUs (AMD EPYC 9755)."]}